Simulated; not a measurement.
{"formula": "MgCrF5", "space_group": "P2_1/c", "property": "Bader charges", "method": {"name": "r²SCAN+U (U = 1 eV on Cr), with Bader's analysis of the density", "program": "our DFT code", "known_error": "In our tests on over 100 crystals, our DFT code's and VASP's mean charges of an element differed by 0.01 e in the median, and by about 0.3 e at most, in perchlorates, where our DFT code's match a calculation with all the electrons."}, "notes": ["Sites are numbered by element in the order of the structure's list, and are given only where an element's atoms differ by 0.05 e or more.", "A Bader charge is not an oxidation state: in a salt it's usually smaller, and in an alloy it also counts how the atoms share the space.", "Our own script averages the atoms' charges, and gives any maximum of the density on a bond between two like atoms of a non-metal or metalloid to those atoms.", "The remaining notes are on the crystal's structure and ground state.", "In our tests on five chlorides and bromides, the gap in r²SCAN with a U was up to 1.5 eV too narrow. We have tested no fluoride, whose gap may be several eV too narrow.", "r²SCAN+U can choose the wrong magnetic order, or give one to a crystal that really has none."], "caution": "The crystal's structure or ground state is in some doubt; see the notes after the results.", "values": {"mean_charges_e": {"Mg": 1.81, "Cr": 2.09, "F": -0.78}, "charges_of_unlike_sites_e": {"F1": -0.79, "F2": -0.81, "F3": -0.78, "F4": -0.75, "F5": -0.77}, "mean_basin_volumes_Å3": {"Mg": 4.8, "Cr": 7.5, "F": 14.1}}, "structure": {"cell": {"a": 5.025, "b": 9.589, "c": 7.275, "beta": 109.16}, "sites": [["Mg", "4e", 0.0214, 0.0099, 0.2287], ["Cr", "4e", 0.399, 0.2425, 0.6233], ["F", "4e", 0.0931, 0.1174, 0.5986], ["F", "4e", 0.1467, 0.1068, 0.0114], ["F", "4e", 0.2857, 0.6402, 0.3391], ["F", "4e", 0.3582, 0.1821, 0.3615], ["F", "4e", 0.3649, 0.593, 0.7719]], "relaxed_in": "r²SCAN+U (U = 1 eV on Cr)", "starting_structure": "a guess, made by putting other elements into a known structure and scaling its cell"}, "ground_state": {"method": "r²SCAN+U", "program": "our DFT code", "energy_above_hull_meV_per_atom": 55, "magnetic_order": "ferromagnetic", "kind_of_order_is_decided_in_this_method": false}, "notes_on_the_results": {"notes": ["The remaining notes are on the crystal's structure and ground state.", "Another structure of this formula, one built by analogy with a form of BaCrF₅, in space group P2_12_12_1, lies 12 meV per atom below the crystal.", "The magnetic order is undecided, since the lowest states are too close to rank with confidence.", "The gap depends on the order: in r²SCAN+U and on the same k-points, another state, with opposed spins and no net moment, has a gap that is 0.10 eV wider."]}, "run_times": {"this_property": ["Our DFT code, r²SCAN+U single point with Bader charges (28 atoms, 120 k-points, spin-polarised): 54 s on 16 vCPUs (AMD EPYC)."]}}